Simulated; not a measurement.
{"formula": "V3SeBr7", "space_group": "Cm", "property": "relaxed structure and formation energy", "method": {"name": "r²SCAN+U+rVV10 (U = 1 eV on V)", "program": "dft", "known_error": "On oxides and halides with a U in our tests, it missed measured formation enthalpies by 0.03 eV per atom and volumes by 2% on average. Its competing phases and elements may have used any of our builds. Put on one zero, their energies agreed within 0.13 meV per atom in nine of ten, but about one magnetic run in fifty ended in another state."}, "notes": ["A learned potential took the relaxation's first steps, and DFT finished it. No distortion of lower symmetry was looked for, except any that an order of spins or orbitals brings, so the crystal may be unstable against one.", "The hull is built from a list of measured and predicted phases of these elements, in the same method. Most of those were relaxed by a learned potential and then loosely by DFT, which in a few left the potential's cell as it was.", "The energies of the metals with a U, and of O₂, F₂ and Cl₂, each have a shift that is fitted to measured formation enthalpies.", "A label such as V1 counts that element's sites, in the structure's order.", "Our list of phases has no other structure of this formula, so none was compared.", "In our tests on five chlorides and bromides, the gap in r²SCAN with a U was up to 1.5 eV too narrow.", "r²SCAN+U+rVV10 can choose the wrong magnetic order, or give one to a crystal that really has none.", "With a U, an order of the d orbitals can distort a crystal far more than it really does."], "caution": "Some of these results are doubtful; see the notes after them.", "values": {"formation_energy_eV_per_atom": -0.983, "energy_above_hull_meV_per_atom": 57, "band_gap_eV": 0.91, "gap_is_direct": false, "least_direct_gap_eV": 0.95, "density_g_per_cm3": 4.59, "volume_Å3_per_atom": 26.03, "magnetic_order": "ferromagnetic", "kind_of_order_is_decided_in_this_method": false, "net_moment_μB_per_formula_unit": 6.0, "dimensions_of_bonding": 2, "is_polar": true, "nearest_neighbours_Å": {"V–Se": 2.48, "V–Br": 2.53}, "neighbours": {"V1": "5 Br (4 at 2.53 and 1 at 2.67 Å) and 1 Se at 2.55 Å [VBr₅Se octahedron, angles 87 to 94°]", "V2": "1 Se at 2.48 Å and 5 Br at 2.54 to 2.67 Å [VSeBr₅ octahedron, angles 86 to 95°]", "Se": "3 V (2 at 2.48 and 1 at 2.55 Å)", "Br1, Br2, Br4 and Br5": "2 V at 2.53 to 2.58 Å (87 to 96° apart)", "Br3": "3 V at 2.67 Å"}, "shortest_distances_of_other_pairs_Å": {"V–V": 3.49}, "lowest_mixture_of_other_formulas": [{"formula": "VBr2", "space_group": "P-3m1", "share_of_atoms": 0.545, "formation_energy_eV_per_atom": -1.209, "structure_is_from": "the Materials Project"}, {"formula": "VBr3", "space_group": "P-1", "share_of_atoms": 0.364, "formation_energy_eV_per_atom": -1.048, "structure_is_by_analogy": true}, {"formula": "Se", "share_of_atoms": 0.091}], "energy_above_that_mixture_meV_per_atom": 57}, "structure": {"cell": {"a": 12.929, "b": 7.296, "c": 6.07, "beta": 90.46}, "sites": [["V", "2a", 0, 0, 0], ["V", "4b", 0.2462, 0.239, 0.9969], ["Se", "2a", 0.163, 0, 0.7663], ["Br", "2a", 0.3271, 0, 0.249], ["Br", "2a", 0.6674, 0, 0.7711], ["Br", "2a", 0.8305, 0, 0.2482], ["Br", "4b", 0.083, 0.2431, 0.2396], ["Br", "4b", 0.4129, 0.2541, 0.7712]], "relaxed_in": "r²SCAN+U+rVV10 (U = 1 eV on V)", "before_relaxation": {"source": "a calculated one, made by putting other elements into a structure from the Materials Project or the Crystallography Open Database and relaxing it with the learned potential PET-OMat", "space_group": "P3m1", "cell": {"a": 7.268, "c": 6.709}, "sites": [["V", "3d", 0.151, 0.849, 0], ["Se", "1a", 0, 0, 0.2364], ["Br", "1b", "1/3", "2/3", 0.7896], ["Br", "3d", 0.4969, 0.5031, 0.2027], ["Br", "3d", 0.8378, 0.1622, 0.7667]]}}, "notes_on_the_results": {"notes": ["The crystal's relaxation began in space group P3m1 with 11 atoms in the primitive cell, and didn't keep that symmetry.", "Through its 1 Se and 5 Br, each V shares edges with 4 V.", "The strongest bonds, judged by their lengths, form layers, and the shortest contact between those is Br–Br at 3.79 Å.", "The formation energy is relative to V's fitted energy, trigonal Se and solid Br₂.", "The magnetic order is undecided, since an order that lay near or below parallel spins in rougher runs has no final run on this structure.", "Occupations of the d shells' natural orbitals, out of 1 for each spin, with U = 1 eV on V: V2, majority 0.99, 0.98, 0.38, 0.29, 0.18 and minority 0.26, 0.22, 0.08, 0.07, 0.06; V1, majority 0.99, 0.98, 0.37, 0.31, 0.18 and minority 0.24 × 2, 0.10, 0.05 × 2.", "The electrons with a U may settle in several states, and this is the lowest that a search found in this cell. The orbitals with a U have less symmetry than the starting structure, and the atoms were free to follow.", "The band gap is indirect, from the zone-boundary point k = (1, 0, 0) to Γ. Both edges of the gap belong to the majority spin. The least direct gap within one spin lies at Γ. Here k is in the reciprocal axes of the conventional cell."]}, "run_times": {"relaxation_and_ground_state": ["r²SCAN+U+rVV10 single point, 17 runs: from 8 s (11 atoms, 48 k-points, light settings) to 3.4 min (22 atoms, 12 k-points, spin-polarised, light settings) on 4 vCPUs, summing to 12 min.", "r²SCAN+U+rVV10 single point, 27 runs (spin-polarised): from 9 s (22 atoms, 24 k-points, light settings) to 76 s (44 atoms, 12 k-points, light settings) on 16 vCPUs, summing to 12 min.", "r²SCAN+U+rVV10 search for the lowest filling of the orbitals, 3 runs (spin-polarised, light settings): from 2.2 min to 4.2 min (both of those: 11 atoms, 9 k-points) on 4 vCPUs (AMD EPYC), summing to 11 min.", "r²SCAN+U+rVV10 relaxation, 12 runs (spin-polarised): from 22 s (11 atoms, 126 k-points, 2 steps) to 2.9 min (22 atoms, 36 k-points, 8 steps) on 16 vCPUs, summing to 13 min.", "r²SCAN+U+rVV10 single point with band energies, 2 runs (11 atoms, 144 k-points, spin-polarised): 20 s (bands at 10 k-points) and 28 s (bands at 141 k-points) on 16 vCPUs (AMD EPYC).", "Together these used 8.4 vCPU-hours."]}}